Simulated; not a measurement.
{"what": "One Ar atom of 50 eV hits a monolayer of MoS₂, at 30° from the normal, as an ion from a plasma would", "aimed_at": "point 1 of an evenly scattered sequence, travelling at 198° from the x axis", "series": "Other records change one of the energy, the projectile, the angle, the aim and the surface.", "method": "Born–Oppenheimer dynamics on r²SCAN forces from plane-wave PAW DFT in VASP, at a cutoff of 400 eV, with the PAW files S_GW, Mo_sv_GW and Ar_GW, the Γ point, Gaussian smearing of 0.08 eV and no dipole correction. Our script moved the atoms by velocity Verlet, with a varying time step. The slab was relaxed in r²SCAN, to forces of 0.01 eV/Å, and starts at rest, with no thermal or zero-point motion. The Ar arrives as a neutral atom with 50 eV far from the surface, and stands for an ion that has been neutralised on its way in. Atoms over 7.1 Å to the side of the first contact have a weak friction, which takes up what would have spread sideways, unless the projectile has touched them or they're off their sites. Spin-polarised states are tried as atoms come loose. They're also tried every 70 steps while a bond is broken. Up to 32 more trials come every four steps while a recoil of B, C, N, O, S, Se, Mo or W that has been torn from its bonds has no moment, or has come back with a high spin (when a lower one is tried), and up to 20 of them every ten steps while a bond is broken and there's no spin. A torn recoil counts as loose. If a trial's state is lower, and the atom or group that gains the moment is loose, that gets the difference back as motion, having been pulled back by too high a state. Otherwise the difference is lost. Whatever comes clear of the slab is taken out of the cell, and its energy is corrected for the rest of its way by calculating it and the slab apart. The run ends 60 fs after the last atom had 1 eV or was on its way out, or at a limit of time or steps. It goes on for up to 510 fs after the hardest collision while a halogen, or a projectile heavier than He, is driven in and most of the energy is potential, since it may then rebound. If a bond has changed, or the slab has gained or lost an atom, it's then relaxed with its back held, which is a sudden quench. Any fall to another spin state that VASP made by itself, between trials, counts in the total's error.", "surface": "The sheet has the bulk crystal's lattice, and hangs free. For this impact it was repeated sideways, to 2.25 times the area. The cell is Mo₃₆S₇₂, over 314 Å², and 3.1 Å thick.", "known_errors": "This is one trajectory, and no yield or mean. The first collision changes smoothly with the aim and the energy, but what leaves and what damage stays can change wholly with a shift of a few tenths of an Å, as a real surface's vibrations would bring. The surface is undamaged, where one under a plasma is soon disordered. The electrons stay in their ground state, so an ion's neutralisation energy and any heating of the electrons are left out. Along the part of its path that lies no more than 1 Å outside the slab, Lindhard and Scharff's formula puts the projectile's loss to them at 1.9 eV (4% of its energy), which is only a rough guide for so slow an atom. The usual cells' sizes and frictions were tested with the learned potential NEP89 and a ZBL repulsion, on 780 impacts of Ar at 25 to 75 eV on 13 surfaces, against cells of about 800 to 1,500 atoms, which for the amorphous ones were wider but no deeper. The projectile's fate was the same in 97%, and the energy that it kept differed by a mean 0.4% of the impact's. Where either cell lost an atom off its top, both lost as many in about 70%. The counts of broken bonds differed by 28% of their mean. The sheet has no substrate, which would stiffen it, and could catch or send back what passes through. This sort of impact hasn't been checked against measurements.", "doubts": ["Some of these results are doubtful; see the notes after them."], "depths": "Depths count down from the host's top, which is the highest atom of its own elements in the slab at rest, outside any loose molecule, and are negative above that. Bonds are judged by distance.", "first_atoms_near_the_line_of_flight_in_r²SCAN": [{"atom": "S", "depth_Å": 0.0, "off_the_line_by_Å": 1.65, "bonded_to": "3 Mo", "its_shortest_bond_Å": 2.4, "Bader_charge_e": -0.65}, {"atom": "S", "depth_Å": 0.0, "off_the_line_by_Å": 1.7, "bonded_to": "3 Mo", "its_shortest_bond_Å": 2.4, "Bader_charge_e": -0.65}, {"atom": "Mo", "depth_Å": 1.56, "off_the_line_by_Å": 0.55, "bonded_to": "6 S", "its_shortest_bond_Å": 2.4, "Bader_charge_e": 1.29}, {"atom": "S", "depth_Å": 0.0, "off_the_line_by_Å": 1.84, "bonded_to": "3 Mo", "its_shortest_bond_Å": 2.4, "Bader_charge_e": -0.65}], "the_hardest_collision": {"about": "The step with the greatest force on the projectile, before anything had left. Its potential energy counts from the slab at rest and the projectile far away, and is a single point in each method on r²SCAN's structures.", "fs": 32.3, "depth_Å": 0.06, "nearest_atom": "Mo", "distance_Å": 1.59, "r²SCAN_force_eV_per_Å": 47.8, "the_projectile's_kinetic_energy_eV": 11.46, "potential_energy_eV": {"r²SCAN": 29.57, "r²SCAN+rVV10": 29.38, "PBEsol": 27.7, "RPBE": 29.91}, "the_methods'_spread": "2.21 eV, which is 4% of the impact's energy"}, "afterwards": {"about": "The slab was relaxed in r²SCAN to forces of 0.05 eV/Å, which can leave a few tenths of an eV of strain. The lasting energy is that of this slab, and of each atom or group that was taken out, relaxed and at rest, over the untouched slab's and the free projectile's. The other methods' are single points on r²SCAN's structures. One k-point couples the damage to its periodic images, so each method's value includes +0.01 eV, by which a shifted 2×2 mesh changes r²SCAN's on the same structures. Each atom's places are those of its periodic image that began nearest the first contact, which needn't be the one that was pushed. Places are given less the layer's own drift and ripples.", "lasting_energy_eV (negative is downhill)": {"r²SCAN": 8.04, "r²SCAN+rVV10": 8.19, "PBEsol": 8.25, "RPBE": 7.16}, "methods_on_its_sign": "they agree", "starting_places_with_no_like_atom_within_1_Å": "2 S", "the_furthest_moves_of_over_1_Å": ["S from -2.92 -1.41 0.00 to -7.57 -4.16 1.90", "S from -4.50 -4.16 0.00 to -2.99 -6.79 1.92", "S from -1.33 1.34 0.00 to -2.91 -1.40 -0.06"]}, "starting_structure": {"about": "36 atoms at and beneath the first contact, relaxed in r²SCAN. All places are in Cartesian Å, with x and y from the aim, and z from the host's top. The line of flight crosses x = y = 0 at z = 2.00.", "cell": [[-19.039, 0.0, 0.0], [-9.52, -16.488, 0.0], [0.0, 0.0, 17.1]], "r²SCAN_gap_on_these_k-points_eV": 1.78, "atoms": ["S 0.25 -1.41 0.00", "S -1.33 1.34 0.00", "S 1.84 1.34 0.00", "S -2.92 -1.41 0.00", "S 3.43 -1.41 0.00", "S 0.25 4.08 0.00", "S -1.33 -4.16 0.00", "S 1.84 -4.16 0.00", "S -4.50 1.34 0.00", "S -2.92 4.08 0.00", "S 5.01 1.34 0.00", "S 3.43 4.08 0.00", "Mo -1.33 -0.50 -1.56", "Mo 1.84 -0.50 -1.56", "Mo 0.25 2.25 -1.56", "Mo 0.25 -3.25 -1.56", "Mo -2.92 2.25 -1.56", "Mo 3.43 2.25 -1.56", "Mo -2.92 -3.25 -1.56", "Mo -4.50 -0.50 -1.56", "Mo 3.43 -3.25 -1.56", "Mo 5.01 -0.50 -1.56", "Mo -1.33 5.00 -1.56", "Mo 1.84 5.00 -1.56", "S 0.25 -1.41 -3.11", "S -1.33 1.33 -3.11", "S 1.84 1.33 -3.11", "S -2.92 -1.41 -3.11", "S 3.43 -1.41 -3.11", "S 0.25 4.08 -3.11", "S -1.33 -4.16 -3.11", "S 1.84 -4.16 -3.11", "S -4.50 1.33 -3.11", "S -2.92 4.08 -3.11", "S 5.01 1.33 -3.11", "S 3.43 4.08 -3.11"]}, "notes_on_the_results": {"doubts": ["The run reached its limit of time at 703 fs, while an atom was still fast or loose or might rebound, so more might yet have happened."]}, "run_times": ["r²SCAN relaxation in VASP (108 atoms): 1,553 s on 32 vCPUs (AMD EPYC).", "single points of a free atom or molecule in VASP, in several spin states (r²SCAN) (1 atoms): 32 s on 16 vCPUs (AMD EPYC).", "a leg of a r²SCAN trajectory in VASP, 17 runs (109 atoms): 1,442 to 18,312 s each on 32 vCPUs (AMD EPYC, Intel Xeon).", "single points in VASP (r²SCAN, r²SCAN+rVV10, PBEsol, RPBE), 3 runs (108 to 109 atoms): 634 to 1,070 s each on 32 vCPUs (AMD EPYC, Intel Xeon).", "single points of a free atom or molecule in VASP, in several spin states (r²SCAN, r²SCAN+rVV10, PBEsol, RPBE) (1 atoms): 54 s on 16 vCPUs (AMD EPYC).", "r²SCAN relaxation in VASP, after an impact (108 atoms): 6,059 s on 32 vCPUs (AMD EPYC).", "single point in VASP (r²SCAN), 2 runs (108 atoms): 1,267 to 1,487 s each on 32 vCPUs (AMD EPYC).", "r²SCAN single point in VASP, with Bader's charges by critic2 (108 atoms): 309 s on 32 vCPUs (AMD EPYC)."]}